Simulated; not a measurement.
{"formula": "Ca3SbTe", "space_group": "Cmce", "property": "relaxed structure and formation energy", "method": {"name": "r²SCAN+rVV10", "program": "dft"}, "notes": ["A learned potential took the relaxation's first steps, and DFT finished it. No distortion of lower symmetry was looked for, except any that an order of spins or orbitals brings, so the crystal may be unstable against one.", "The values with spin–orbit coupling rest on a further run, with no atom moved. All the others leave it out.", "The hull is built from a list of measured and predicted phases of these elements, in the same method. Most of those were relaxed by a learned potential and then loosely by DFT, which in a few left the potential's cell as it was.", "A label such as Ca1 counts that element's sites, in the structure's order.", "The formation energy is relative to fcc Ca, rhombohedral Sb and trigonal Te.", "Our list of phases has no other structure of this formula, so none was compared.", "Without spin–orbit coupling, a narrow gap in r²SCAN+rVV10 of a compound of Sb, Te, Hg or Tl can be too wide as well as too narrow."], "caution": "Some of these results are doubtful; see the notes after them.", "values": {"formation_energy_eV_per_atom": -1.321, "energy_above_hull_meV_per_atom": 89, "cohesive_energy_eV_per_atom": 3.71, "band_gap_eV": 0.32, "gap_is_direct": false, "least_direct_gap_eV": 0.55, "density_g_per_cm3": 3.88, "volume_Å3_per_atom": 31.66, "magnetic_order": "none", "formation_energy_with_spin_orbit_eV_per_atom": -1.317, "band_gap_with_spin_orbit_eV": 0.32, "least_direct_gap_with_spin_orbit_eV": 0.55, "dimensions_of_bonding": 3, "is_polar": false, "nearest_neighbours_Å": {"Ca–Te": 3.06, "Ca–Sb": 3.18}, "neighbours": {"Ca1": "3 Te (1 at 3.06, 1 at 3.07 and 1 at 3.09 Å), 2 Sb at 3.29 Å and 6 Ca (2 at 3.66, 2 at 3.81 and 2 at 3.86 Å)", "Ca2": "3 Sb (1 at 3.18, 1 at 3.40 and 1 at 3.41 Å), 2 Te at 3.26 and 3.27 Å and 6 Ca at 3.66 to 3.86 Å", "Sb": "8 Ca at 3.18 to 3.41 Å", "Te": "7 Ca at 3.06 to 3.27 Å"}, "lowest_mixture_of_other_formulas": [{"formula": "Ca2Sb", "space_group": "I4/mmm", "share_of_atoms": 0.6, "formation_energy_eV_per_atom": -1.066, "structure_is_from": "the Materials Project"}, {"formula": "CaTe", "space_group": "Fm-3m", "share_of_atoms": 0.4, "formation_energy_eV_per_atom": -1.927, "structure_is_from": "the Materials Project"}], "energy_above_that_mixture_meV_per_atom": 89}, "structure": {"cell": {"a": 13.09, "b": 11.334, "c": 8.534}, "sites": [["Ca", "8f", 0, 0.0774, 0.2184], ["Ca", "16g", 0.1533, 0.1491, 0.5855], ["Sb", "8e", 0.25, 0.1001, 0.25], ["Te", "8f", 0, 0.1813, 0.8831]], "relaxed_in": "r²SCAN+rVV10", "before_relaxation": {"source": "a calculated one from the Alexandria database", "space_group": "Cmce", "cell": {"a": 13.245, "b": 11.368, "c": 8.647}, "sites": [["Ca", "8f", 0, 0.0776, 0.2187], ["Ca", "16g", 0.153, 0.1487, 0.5847], ["Sb", "8e", 0.25, 0.1008, 0.25], ["Te", "8f", 0, 0.1813, 0.8833]]}}, "notes_on_the_results": {"notes": ["With a gap as narrow as this crystal's, r²SCAN+rVV10 can put the wrong valley lowest, as it does in Ge.", "Through its 3 Te, Ca1 shares edges with 3 Ca, and corners with 12 Ca (Ca–Te–Ca 71 to 140°). Through its 2 Te, Ca2 shares edges with 2 Ca, and corners with 8 Ca (Ca–Te–Ca 71 to 149°). That count leaves out Sb.", "No moments survive from a start with parallel spins.", "The band gap is indirect, from Γ to the zone-boundary point k = (1, 0, 0.5). The least direct gap lies at Γ. Here k is in the reciprocal axes of the conventional cell.", "Spin–orbit coupling changes the gap by at most a third, and on average narrows the direct gaps by under a third of the least one, so the bands are taken not to be inverted by it."], "on_the_method": {"known_error": "On compounds with a large volume per atom in our tests, it missed measured formation enthalpies by 0.06 eV per atom and volumes by 1.7% on average. Its competing phases and elements may have used any of our builds. Put on one zero, their energies agreed within 0.13 meV per atom in nine of ten, but about one magnetic run in fifty ended in another state."}}, "run_times": {"relaxation_and_ground_state": ["The learned potential PET-MAD, first guess at the structure, which DFT may not use (20 atoms): 14 s on 4 vCPUs (AMD EPYC).", "r²SCAN+rVV10 single point, 3 runs (20 atoms): from 9 s (3×3×3 k-mesh, spin-polarised, light settings) to 11 s (72 k-points) on 16 vCPUs (AMD EPYC), summing to 31 s.", "r²SCAN+rVV10 single point, 2 runs (20 atoms, 3×3×3 k-mesh): 16 s (light settings) and 28 s on 4 vCPUs (AMD EPYC).", "r²SCAN+rVV10 relaxation (20 atoms, 32 k-points, 6 steps): 14 s on 16 vCPUs (AMD EPYC).", "r²SCAN+rVV10 single point with band energies, 2 runs (20 atoms, 36 k-points): 14 s (bands at 8 k-points) and 27 s (bands at 54 k-points) on 16 vCPUs (AMD EPYC).", "r²SCAN+rVV10+SOC single point with band energies, 2 runs (20 atoms, 3×3×3 k-mesh): 29 s (bands at 12 k-points) and 35 s (with a search for the band edges over many further k-points) on 16 vCPUs (AMD EPYC).", "Together these used 44 vCPU-minutes."]}}